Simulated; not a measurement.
{"formula": "Hf3NbFe8", "space_group": "R3m", "property": "plasma frequency and Fermi velocity", "method": {"name": "r²SCAN", "program": "The DFT code and BoltzTraP2 26.3.1", "known_error": "In our tests on 28 metals, its plasma frequencies missed the measured ones by 13% in the median and were mostly too high, most of all in the magnets Fe and FeSn, at 1.7 and 2.6 times the measured."}, "notes": ["BoltzTraP2 interpolated the bands from 826 irreducible k-points. The sums over the Fermi surface are at 300 K, without spin–orbit coupling. The plasma frequency is Drude's, unscreened. All electrons are taken to have one mean free path λ, which isn't calculated. Correlations that make electrons heavier are left out.", "These are the figures of the magnetic order that is given, and can change much with that order.", "The remaining notes are on the crystal's structure and ground state.", "r²SCAN puts the magnetic metals Cr, Fe and Co too low in energy beside many of their compounds, so one that has been made can seem unstable, most of all where that element is among its competing phases.", "r²SCAN can give a metal moments that are too large, or that the real one lacks, and can choose the wrong order."], "structure": {"cell": {"a": 4.947, "c": 24.235}, "sites": [["Hf", "3a", 0, 0, 0], ["Hf", "3a", 0, 0, 0.1256], ["Hf", "3a", 0, 0, 0.5017], ["Nb", "3a", 0, 0, 0.626], ["Fe", "3a", 0, 0, 0.3132], ["Fe", "3a", 0, 0, 0.8133], ["Fe", "9b", 0.1667, 0.8333, 0.3962], ["Fe", "9b", 0.1667, 0.8333, 0.8971]], "relaxed_in": "r²SCAN", "starting_structure": "a calculated one from the Alexandria database"}, "values": {"plasma_frequency_eV": 3.36, "rms_fermi_velocity_1e5_m_per_s": 3.34, "resistivity_times_mean_free_path_1e-16_ohm_m2": 15.3, "lowest_plasma_frequency_eV": 3.23, "highest_plasma_frequency_eV": 3.43, "resistivity_times_mean_free_path_along_best_axis_1e-16_ohm_m2": 14.8, "resistivity_times_mean_free_path_along_worst_axis_1e-16_ohm_m2": 16.6, "spin_polarisation_of_current_percent": 9}, "ground_state": {"method": "r²SCAN", "program": "dft", "energy_above_hull_meV_per_atom": 5, "magnetic_order": "ferrimagnetic"}, "notes_on_the_results": {"notes": ["The plasma frequency is 3.43 eV in the ab plane and 3.23 along c, with a root mean square of 3.36.", "The resistivity times λ is 14.8 × 10⁻¹⁶ Ω m² in the ab plane and 16.6 along c, with a harmonic mean of 15.3.", "The mean plasma frequency is 2.48 eV for the majority spin and 2.27 eV for the minority spin, which add in squares. In these sums the two spins have 0.28 and 0.28 states per eV and atom, with root-mean-square velocities of 3.50 and 3.18 × 10⁵ m/s. With one relaxation time, the current's spin polarisation is 9%, in favour of the majority spin."]}, "run_times": {"this_property": ["r²SCAN single point with band energies, 10 runs (12 atoms, 500 k-points, spin-polarised): from 33 s (bands at 58 k-points) to 1.9 min (bands at 320 k-points) on 16 vCPUs, summing to 11 min.", "BoltzTraP2, band interpolation and Boltzmann transport, 4 runs (12 atoms, 16 bands): from 7 s (396 irreducible k-points) to 11 s (826 irreducible k-points) on 4 vCPUs (Intel Xeon), summing to 35 s.", "Together these used 2.9 vCPU-hours."]}}